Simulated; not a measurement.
{"formula": "AgPdSbS3", "space_group": "P2_12_12_1", "property": "spin–orbit splittings at the band edges", "method": {"name": "r²SCAN with spin–orbit coupling", "program": "dft", "known_error": "In our tests on 11 semiconductors with no atom heavier than tellurium, r²SCAN's split-off energies were typically 5% under the measured ones (in Carrier and Wei, arXiv:cond-mat/0403409), while its gaps are usually too narrow, and its spin splittings have had only one test against measurement (Sakano et al., arXiv:1205.3005)."}, "notes": ["The bands, and so the gap, were made self-consistent with spin–orbit coupling, with no atom moved.", "Coordinates of k are in the reciprocal axes of the conventional cell.", "The remaining notes are on the crystal's structure and ground state.", "r²SCAN puts Cu's and Ag's filled d levels too high, so such a compound's gap is typically 0.6 to 1.1 eV too narrow, and can close."], "structure": {"cell": {"a": 5.097, "b": 7.929, "c": 13.445}, "sites": [["Ag", "4a", 0.047, 0.1268, 0.4349], ["Pd", "4a", 0.014, 0.6169, 0.7475], ["Sb", "4a", -0.0059, 0.1443, 0.127], ["S", "4a", 0.17, 0.1322, 0.9136], ["S", "4a", 0.2252, 0.3624, 0.7121], ["S", "4a", 0.2077, 0.6024, 0.9054]], "relaxed_in": "r²SCAN", "starting_structure": "a calculated one from the Open Quantum Materials Database"}, "values": {"r²SCAN_gap_without_the_coupling_eV": 0.94, "r²SCAN_gap_with_the_coupling_eV": 0.92, "valence_top_at": "near k = (0.42, 0.17, 0)", "conduction_bottom_at": "near k = (0.33, 0, 0)", "valence_spin_splitting_meV": 17, "conduction_spin_splitting_meV": 5}, "ground_state": {"method": "r²SCAN", "program": "dft", "energy_above_hull_meV_per_atom": 1, "magnetic_order": "none"}, "notes_on_the_results": {"notes": ["Without the coupling, neither edge is a threefold level that lies clear of the other bands, so no split-off energy is given.", "Spins at the valence edge: the band's two branches lie 17 meV apart. The edge lies 0.167 Å⁻¹ from the zone-boundary point k = (0.5, 0, 0), where time reversal makes them meet, and 63 meV higher than the band there. That is more than the splitting, so the edge has been moved by something else, and no linear coefficient describes it. Close to that point the band's branches part by 2αk, with α of 0.62 eV Å along [1 0 0] and next to nothing across it, which doesn't count as the edge's.", "Spins at the conduction edge: the band's two branches lie 5.0 meV apart. The edge is a valley away from the k-points at which time reversal makes them meet, so it has no linear coefficient."]}, "run_times": {"this_property": ["r²SCAN+SOC single point with band energies (24 atoms, 30 k-points, with a search for the band edges over many further k-points): 3.7 min on 16 vCPUs (AMD EPYC)."]}}